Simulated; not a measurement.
{"formula": "Zn2TeSe", "space_group": "P-4m2", "property": "surface energy and band edges", "of": {"face": "(0 0 1)", "terminations": ["half a plane of Zn, with Se at 1.35 Å beneath it as cut", "half a plane of Zn, with Te at 1.57 Å beneath it as cut"]}, "method": {"name": "r²SCAN+rVV10 on a slab, with HSE06 for the band edges that are marked so", "program": "dft", "known_error": "In our tests on ten faces, ionisation energies were on average 0.4 eV off in HSE06 and 0.8 in r²SCAN, and up to 1.1 and 1.7 too low (MgO), and seven faces' affinities 0.3 and 0.4 eV off on average, and up to 0.9 and 1.2; the surface energy is untested."}, "notes": ["The cut leaves half of one plane on each side, and a face that ends in a whole plane can have very different values.", "The cut breaks 5.8 Zn–Se (2.48 Å) and 5.8 Zn–Te (2.60 Å) bonds per nm², for the two new faces together.", "The slab's two sides differ, so its energy and stress are their means, and any pair of numbers is in the order of the terminations.", "The slab is bare and stoichiometric. A learned potential (PET-OMat) chose its cut and starting positions, from which r²SCAN+rVV10 relaxed it, with its middle held. A reconstruction may have been missed.", "The remaining notes are on the crystal's structure and ground state.", "The gap in r²SCAN+rVV10 is typically 20 to 30% too narrow, by our tests.", "With spin–orbit coupling a gap in r²SCAN+rVV10 is usually too narrow, so it needn't be nearer the real one than the gap without."], "caution": "Some of these results are doubtful; see the notes after them.", "structure": {"cell": {"a": 4.152, "c": 5.847}, "sites": [["Zn", "2g", 0, 0.5, 0.2686], ["Te", "1a", 0, 0, 0], ["Se", "1c", 0.5, 0.5, 0.5]], "relaxed_in": "r²SCAN+rVV10", "starting_structure": "an ordered model of a disordered alloy, made by putting other elements into a structure from the Materials Project or the Crystallography Open Database and relaxing it with the learned potential PET-OMat", "slab": {"atoms": 32, "thickness_A": 23.4, "surface_cell": {"a": 5.87, "b": 5.87, "gamma": 90.0}}}, "values": {"mean_surface_energy_J_per_m2": 0.63, "ionisation_energy_eV": [5.39, 5.21], "electron_affinity_eV": [3.93, 3.74], "ionisation_energy_hse06_eV": [5.65, 5.47], "electron_affinity_hse06_eV": [3.66, 3.49], "mean_tensile_surface_stress_averaged_over_directions_N_per_m": -0.2, "outer_atoms_move_out_from_slab_middle_A": [{"Zn": -1.19}, {"Zn": -1.38}]}, "ground_state": {"method": "r²SCAN+rVV10", "program": "dft", "energy_above_hull_meV_per_atom": 25, "magnetic_order": "none"}, "notes_on_the_results": {"notes": ["Relaxing moves Zn atoms by up to 1.4 Å, so the values are of a face that has rearranged, and may no longer end as it was cut.", "The values leave out spin–orbit coupling, which takes the crystal's gap from 1.47 to 1.24 eV, and can move both band edges.", "The remaining notes are on the crystal's structure and ground state.", "Another structure of this formula, one from Alexandria in space group I-42d, lies 11 meV per atom below the crystal."]}, "run_times": {"this_property": ["The learned potential PET-OMat, first guess at the structure, which DFT may not use (4 atoms): 7 s on 4 vCPUs (Intel Xeon).", "The learned potential PET-OMat, screening and relaxations of candidate slabs, 3 runs (at most 128 atoms): from 25 s (1 face) to 1.7 min (12 faces) on 16 vCPUs, summing to 2.5 min.", "r²SCAN+rVV10 relaxation in a fixed cell, 6 runs (cell with vacuum): from 12 s (16 atoms, 12 k-points, 4 steps) to 33 s (40 atoms, 6 k-points, 4 steps) on 16 vCPUs (AMD EPYC), summing to 1.9 min.", "r²SCAN+rVV10 single point, 8 runs: from 15 s (8 atoms, 1,200 k-points) to 71 s (32 atoms, 100 k-points, cell with vacuum) on 16 vCPUs (AMD EPYC), summing to 3.5 min.", "r²SCAN+rVV10 single point, 8 runs: from 8 s (4 atoms, 120 k-points) to 40 s (24 atoms, 16 k-points, cell with vacuum) on 4 vCPUs (AMD EPYC), summing to 3.0 min.", "r²SCAN+rVV10 single point with band energies, 3 runs (cell with vacuum): from 39 s (32 atoms, 16 k-points, bands at 24 k-points) to 78 s (40 atoms, 12 k-points, bands at 22 k-points) on 16 vCPUs (AMD EPYC), summing to 2.7 min.", "r²SCAN+rVV10 single point with band energies, 2 runs (4 atoms, bands at 1 k-point): 5 s (64 k-points) and 6 s (245 k-points) on 4 vCPUs (AMD EPYC).", "HSE06 single point with band energies (4 atoms, 245 k-points, bands at 2 k-points): 22 s on 16 vCPUs (AMD EPYC 7R43).", "HSE06 single point, 3 runs (cell with vacuum): from 1.9 min (16 atoms, 9 k-points) to 12 min (28 atoms, 6 k-points) on 16 vCPUs (AMD EPYC), summing to 21 min.", "Together these used 8.7 vCPU-hours.", "These runs were for 3 cuts of its faces together."]}}